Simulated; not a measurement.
{"material": "Pd(111) on CaO(001) (rock salt structure)", "family": "metal films on oxides and halides", "design": {"metal": "Pd(111)", "substrate": "CaO(001)"}, "interface": "Pd(111) on CaO(001) (rock salt structure)", "metal_structure": "fcc", "model": "A clean film on a clean face, at 0 K. It is strained to a common cell with at least six of its atoms to a layer, and never to a smaller one or a multiple of that, even where the two lattices match, so it usually meets the face at many different sites. The work of adhesion is the work to part them, or twice the metal's surface energy if that is less. The contact angle follows from it by the Young–Dupré equation.", "method": "r²SCAN+rVV10 with PAW at 450 eV, in the DFT code. The learned potential PET-MAD searched for the face's reconstruction and the film's placing, and DFT relaxed the lowest that it found, with the ceramic's lower half held and the film's outer layers rigid. There is no dipole correction. Each material's crystal and surface energy, and an insulator's band edges, were calculated once beforehand, and aren't among this design's timed runs.", "check_against_measurements": {"summary": "The work of adhesion was compared with published wetting, mostly read at second hand (Harding 1970, Ogino 1973, Li 1992, Gladkikh 2015, and others). Nearly all is of liquid drops, whose works were divided by 0.78, the median ratio of the liquids' measured tensions to the calculated surface energies. On 46 pairs, changes were 0.73 J/m² off, against 0.84 for predicting none, but changes of substrate alone were no better than predicting none, and Fe, Co and Ni on silica came out about 1 J/m² too low. So the least change is supported only for a change of metal. A single contact angle, fitted to all pairs, does better, at 0.60. Pairs that reacted in the laboratory were left out, though some are allowed here, such as Ti on MgO. The angle was not scored, and the height and the barrier are unchecked. Three pairs that were found later, on Y₂O₃ and BaTiO₃, were missed by 0.4 to 0.6 J/m², and leave those figures nearly as they are. Only 16 of the listed crystals were compared, so the rest are unchecked, as are films of Sb, Bi and compounds.", "properties": {"work of adhesion": {"bar": "missed, with an error in a change of 0.73 J/m² where at most 0.45 was allowed, and 73% of signs right where 80% were needed", "least_change_taken_as_resolved": "0.8 J/m²"}}, "failed": {"a work of adhesion's change between two substrates": "an error in a change of 0.68 J/m², against a bar of 0.45 and 0.60 for predicting no change"}}, "work_of_adhesion_J_per_m2": 1.2, "work_to_part_J_per_m2": 1.2, "work_to_part_before_sides_relax_J_per_m2": 1.41, "work_to_part_by_PET_MAD_J_per_m2": 0.8, "given_back_as_sides_relax_J_per_m2": {"film": 0.18, "ceramic": 0.03}, "contact_angle_degrees": 111, "metal_surface_energy_J_per_m2": 1.89, "ceramic_surface_energy_mean_of_both_faces_J_per_m2": 0.93, "first_layer_above_highest_ceramic_atom_angstrom": 2.54, "first_layer_to_nearest_ceramic_atom": {"Pd–Ca": {"least_angstrom": 2.78, "mean_angstrom": 2.94, "film_atoms": 14, "film_atoms_near_the_least": 12, "near_means_within_angstrom": 0.35}, "Pd–O": {"least_angstrom": 2.28, "mean_angstrom": 2.92, "film_atoms": 14, "film_atoms_near_the_least": 5, "near_means_within_angstrom": 0.35}}, "in_the_top_angstrom_of_a_cell_of_the_bare_face": "1 Ca and 1 O", "area_angstrom2": 91.4, "film_principal_strains": [0.0028, -0.0075], "angle_as_laid_between_film_shortest_in_plane_bond_and_face_shortest_repeat_degrees": 15.3, "k_mesh": [5, 2, 1], "electron_barrier_with_HSE06_edges_eV": 3.16, "ceramic_HSE06_gap_on_its_mesh_eV": 5.31, "barrier_range_over_the_middle_atoms_eV": 0.41, "barrier_definition": "The bulk's HSE06 conduction edge, lined up on the electrostatic potential at the slab's middle atoms, less the slab's r²SCAN+rVV10 Fermi level. The range is the span of those atoms' line-ups. That span is between single sites of a thin, relaxed slab, and isn't the mean's error. In 173 test designs the innermost atoms alone moved the mean by at most about 0.25 eV.", "bulk_HSE06_and_r2SCAN_edges_seconds_on_16_CPUs": 8, "structure_relaxed_by_PET_MAD": {"cell_angstrom": [[3.38, 3.38, 0.0], [-13.519, 13.519, 0.0], [0.0, 0.0, 27.582]], "elements": ["Ca", "Ca", "Ca", "Ca", "Ca", "Ca", "Ca", "Ca", "O", "O", "O", "O", "O", "O", "O", "O", "Ca", "Ca", "Ca", "Ca", "Ca", "Ca", "Ca", "Ca", "O", "O", "O", "O", "O", "O", "O", "O", "Ca", "Ca", "Ca", "Ca", "Ca", "Ca", "Ca", "Ca", "O", "O", "O", "O", "O", "O", "O", "O", "Ca", "Ca", "Ca", "Ca", "Ca", "Ca", "Ca", "Ca", "O", "O", "O", "O", "O", "O", "O", "O", "Pd", "Pd", "Pd", "Pd", "Pd", "Pd", "Pd", "Pd", "Pd", "Pd", "Pd", "Pd", "Pd", "Pd", "Pd", "Pd", "Pd", "Pd", "Pd", "Pd", "Pd", "Pd", "Pd", "Pd", "Pd", "Pd", "Pd", "Pd", "Pd", "Pd", "Pd", "Pd", "Pd", "Pd", "Pd", "Pd", "Pd", "Pd", "Pd", "Pd", "Pd", "Pd", "Pd", "Pd", "Pd", "Pd", "Pd", "Pd", "Pd", "Pd", "Pd", "Pd", "Pd", "Pd", "Pd", "Pd"], "positions_angstrom": [[-8.45, 11.829, 5.5], [-8.45, 15.208, 5.5], [-5.07, 8.449, 5.5], [-5.07, 11.829, 5.5], [-1.69, 5.069, 5.5], [-1.69, 8.449, 5.5], [-11.829, 15.208, 5.5], [1.69, 5.069, 5.5], [-10.139, 13.518, 5.522], [-10.139, 16.898, 5.522], [-6.76, 10.139, 5.522], [-6.76, 13.518, 5.522], [-3.38, 6.759, 5.522], [-3.38, 10.139, 5.522], [0.0, 3.379, 5.522], [-0.0, 6.759, 5.522], [-10.139, 10.139, 7.859], [-10.139, 13.519, 7.859], [-6.76, 6.76, 7.859], [-6.76, 10.139, 7.859], [-3.38, 3.38, 7.859], [-3.38, 6.76, 7.859], [0.0, 0.0, 7.859], [-0.0, 3.38, 7.859], [-8.45, 11.829, 7.859], [-11.829, 11.829, 7.859], [-5.07, 8.45, 7.859], [-8.45, 8.45, 7.859], [-1.69, 5.07, 7.859], [-5.07, 5.07, 7.859], [1.69, 1.69, 7.859], [-1.69, 1.69, 7.859], [-8.446, 11.829, 10.262], [-11.826, 11.831, 10.28], [-5.069, 8.452, 10.266], [-8.448, 8.45, 10.274], [-1.687, 5.072, 10.274], [-5.068, 5.072, 10.279], [1.692, 1.693, 10.275], [-1.686, 1.695, 10.255], [-10.152, 13.538, 10.272], [3.395, 3.373, 10.264], [-6.757, 10.142, 10.254], [-6.754, 13.519, 10.272], [-3.362, 6.748, 10.271], [-3.384, 10.148, 10.271], [0.005, 3.385, 10.271], [-0.005, 6.772, 10.261], [-10.151, 10.154, 12.715], [-10.108, 13.494, 12.684], [-6.74, 6.743, 12.712], [-6.76, 10.143, 12.659], [-3.352, 3.363, 12.661], [-3.403, 6.789, 12.688], [-13.54, 13.552, 12.664], [0.01, 3.388, 12.723], [-8.426, 11.821, 12.54], [-11.857, 11.872, 12.679], [-5.084, 8.476, 12.554], [-8.445, 8.452, 12.75], [-1.699, 5.093, 12.731], [-5.028, 5.042, 12.65], [-11.803, 15.198, 12.727], [-1.68, 1.703, 12.517], [-7.452, 21.032, 15.362], [-8.2, 18.39, 14.97], [-9.347, 22.923, 15.353], [-10.084, 20.295, 15.506], [-11.354, 24.927, 15.087], [-11.994, 22.182, 14.967], [-13.222, 26.823, 15.489], [-13.953, 24.172, 15.437], [-15.164, 28.736, 14.967], [-15.853, 26.048, 15.255], [-17.071, 30.672, 15.494], [-17.841, 28.039, 15.28], [-18.967, 32.537, 15.045], [-19.722, 29.937, 15.423], [-9.698, 18.705, 17.608], [-7.075, 19.398, 17.453], [-11.677, 20.681, 17.604], [-8.975, 21.405, 17.66], [-13.584, 22.54, 17.504], [-10.98, 23.304, 17.454], [-15.5, 24.548, 17.656], [-12.832, 25.243, 17.634], [-17.473, 26.423, 17.466], [-14.827, 27.191, 17.57], [-19.354, 28.403, 17.658], [-16.707, 29.076, 17.58], [-21.362, 30.313, 17.488], [-18.661, 31.068, 17.627], [-8.609, 19.844, 19.835], [-9.333, 17.189, 19.835], [-10.54, 21.776, 19.835], [-11.265, 19.12, 19.835], [-12.472, 23.707, 19.835], [-13.196, 21.051, 19.835], [-14.403, 25.638, 19.835], [-15.127, 22.983, 19.835], [-16.334, 27.57, 19.835], [-17.059, 24.914, 19.835], [-18.266, 29.501, 19.835], [-18.99, 26.845, 19.835], [-20.197, 31.432, 19.835], [-20.921, 28.777, 19.835], [-7.482, 20.971, 22.082], [-8.207, 18.315, 22.082], [-9.414, 22.902, 22.082], [-10.138, 20.247, 22.082], [-11.345, 24.834, 22.082], [-12.069, 22.178, 22.082], [-13.276, 26.765, 22.082], [-14.001, 24.109, 22.082], [-15.208, 28.696, 22.082], [-15.932, 26.04, 22.082], [-17.139, 30.627, 22.082], [-17.863, 27.972, 22.082], [-19.07, 32.559, 22.082], [-19.795, 29.903, 22.082]]}, "structure_relaxed_by_DFT": {"cell_angstrom": [[3.38, 3.38, 0.0], [-13.519, 13.519, 0.0], [0.0, 0.0, 27.582]], "elements": ["Ca", "Ca", "Ca", "Ca", "Ca", "Ca", "Ca", "Ca", "O", "O", "O", "O", "O", "O", "O", "O", "Ca", "Ca", "Ca", "Ca", "Ca", "Ca", "Ca", "Ca", "O", "O", "O", "O", "O", "O", "O", "O", "Ca", "Ca", "Ca", "Ca", "Ca", "Ca", "Ca", "Ca", "O", "O", "O", "O", "O", "O", "O", "O", "Ca", "Ca", "Ca", "Ca", "Ca", "Ca", "Ca", "Ca", "O", "O", "O", "O", "O", "O", "O", "O", "Pd", "Pd", "Pd", "Pd", "Pd", "Pd", "Pd", "Pd", "Pd", "Pd", "Pd", "Pd", "Pd", "Pd", "Pd", "Pd", "Pd", "Pd", "Pd", "Pd", "Pd", "Pd", "Pd", "Pd", "Pd", "Pd", "Pd", "Pd", "Pd", "Pd", "Pd", "Pd", "Pd", "Pd", "Pd", "Pd", "Pd", "Pd", "Pd", "Pd", "Pd", "Pd", "Pd", "Pd", "Pd", "Pd", "Pd", "Pd", "Pd", "Pd", "Pd", "Pd", "Pd", "Pd", "Pd", "Pd"], "positions_angstrom": [[-8.45, 11.829, 5.5], [-8.45, 15.208, 5.5], [-5.07, 8.449, 5.5], [-5.07, 11.829, 5.5], [-1.69, 5.069, 5.5], [-1.69, 8.449, 5.5], [-11.829, 15.208, 5.5], [1.69, 5.069, 5.5], [-10.139, 13.518, 5.522], [-10.139, 16.898, 5.522], [-6.76, 10.139, 5.522], [-6.76, 13.518, 5.522], [-3.38, 6.759, 5.522], [-3.38, 10.139, 5.522], [0.0, 3.379, 5.522], [0.0, 6.759, 5.522], [-10.139, 10.139, 7.859], [-10.139, 13.519, 7.859], [-6.76, 6.76, 7.859], [-6.76, 10.139, 7.859], [-3.38, 3.38, 7.859], [-3.38, 6.76, 7.859], [0.0, 0.0, 7.859], [0.0, 3.38, 7.859], [-8.45, 11.829, 7.859], [-11.829, 11.829, 7.859], [-5.07, 8.45, 7.859], [-8.45, 8.45, 7.859], [-1.69, 5.07, 7.859], [-5.07, 5.07, 7.859], [1.69, 1.69, 7.859], [-1.69, 1.69, 7.859], [-8.451, 11.827, 10.241], [-11.832, 11.828, 10.256], [-5.073, 8.449, 10.244], [-8.452, 8.448, 10.248], [-1.692, 5.069, 10.251], [-5.071, 5.068, 10.253], [1.688, 1.688, 10.252], [-1.692, 1.688, 10.231], [-10.151, 13.527, 10.275], [3.386, 3.37, 10.265], [-6.761, 10.137, 10.255], [-6.762, 13.518, 10.272], [-3.374, 6.75, 10.276], [-3.382, 10.139, 10.273], [-0.002, 3.378, 10.268], [-0.009, 6.766, 10.262], [-10.149, 10.14, 12.664], [-10.122, 13.495, 12.65], [-6.759, 6.751, 12.664], [-6.767, 10.139, 12.618], [-3.361, 3.354, 12.626], [-3.403, 6.775, 12.652], [-13.548, 13.54, 12.629], [-0.005, 3.376, 12.661], [-8.438, 11.812, 12.534], [-11.862, 11.857, 12.648], [-5.091, 8.466, 12.549], [-8.454, 8.445, 12.67], [-1.707, 5.08, 12.669], [-5.042, 5.037, 12.638], [-11.818, 15.19, 12.672], [-1.694, 1.689, 12.502], [-7.453, 21.033, 15.322], [-8.207, 18.38, 14.95], [-9.347, 22.925, 15.308], [-10.083, 20.299, 15.444], [-11.365, 24.921, 15.028], [-12.007, 22.179, 14.949], [-13.228, 26.816, 15.431], [-13.957, 24.163, 15.393], [-15.18, 28.725, 14.95], [-15.856, 26.036, 15.183], [-17.082, 30.671, 15.436], [-17.858, 28.04, 15.211], [-18.981, 32.535, 15.006], [-19.735, 29.939, 15.384], [-9.684, 18.72, 17.539], [-7.064, 19.403, 17.392], [-11.662, 20.693, 17.535], [-8.961, 21.419, 17.595], [-13.574, 22.541, 17.439], [-10.972, 23.312, 17.394], [-15.492, 24.561, 17.587], [-12.818, 25.253, 17.566], [-17.464, 26.429, 17.397], [-14.822, 27.198, 17.495], [-19.337, 28.408, 17.59], [-16.696, 29.08, 17.504], [-21.359, 30.321, 17.429], [-18.647, 31.079, 17.561], [-8.599, 19.848, 19.754], [-9.323, 17.192, 19.754], [-10.53, 21.779, 19.754], [-11.255, 19.124, 19.754], [-12.462, 23.711, 19.754], [-13.186, 21.055, 19.754], [-14.393, 25.642, 19.754], [-15.117, 22.986, 19.754], [-16.324, 27.573, 19.754], [-17.048, 24.918, 19.754], [-18.256, 29.505, 19.754], [-18.98, 26.849, 19.754], [-20.187, 31.436, 19.754], [-20.911, 28.78, 19.754], [-7.472, 20.975, 22.001], [-8.197, 18.319, 22.001], [-9.404, 22.906, 22.001], [-10.128, 20.25, 22.001], [-11.335, 24.837, 22.001], [-12.059, 22.182, 22.001], [-13.266, 26.769, 22.001], [-13.991, 24.113, 22.001], [-15.198, 28.7, 22.001], [-15.922, 26.044, 22.001], [-17.129, 30.631, 22.001], [-17.853, 27.976, 22.001], [-19.06, 32.562, 22.001], [-19.784, 29.907, 22.001]]}, "run_times": ["search of a film's placings with PET-MAD (120 atoms): 52 s on 16 vCPUs (Intel Xeon).", "r²SCAN+rVV10 relaxation of a slab, 5 runs (56 to 120 atoms): 61 to 637 s each on 16 vCPUs (AMD EPYC).", "r²SCAN+rVV10 levels of a slab (120 atoms): 167 s on 16 vCPUs (AMD EPYC)."]}